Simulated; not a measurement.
{"formula": "AlAs3O9", "space_group": "Cc", "property": "electronic permittivity and Born charges", "method": {"name": "HSE06 perturbation theory, with the ions held, on the structure from r²SCAN", "program": "dft", "known_error": "In our tests of HSE06 on 19 crystals without moments, the electronic permittivity was typically 2% from the measured one, and at worst 35% too low."}, "notes": ["The indices and the reflectance, at normal incidence, hold well below the gap and above the vibrations, and the polarisability is by Clausius and Mossotti's relation. A single permittivity is a mean over directions, and the single index and the reflectance follow from the mean electronic permittivity. The principal indices are listed lowest first, and the birefringence is their spread.", "Tensors have x along a and y in the plane of a and b, and a Born tensor is that of the atom at its site's listed position, with a row for each direction of the field. An element's sites are numbered in the structure's order.", "The structure's stability wasn't tested in HSE06.", "The remaining notes are on the crystal's structure and ground state.", "The gap in r²SCAN is typically 20 to 30% too narrow, by our tests."], "structure": {"cell": {"a": 13.337, "b": 6.591, "c": 9.596, "beta": 126.55}, "sites": [["Al", "4a", 0, 0.233, 0], ["As", "4a", 0.1271, 0.1036, 0.8158], ["As", "4a", 0.2391, 0.468, 0.7317], ["As", "4a", 0.3711, 0.0826, 0.681], ["O", "4a", 0.0114, 0.106, 0.8326], ["O", "4a", 0.1123, 0.038, 0.1647], ["O", "4a", 0.145, 0.3515, 0.7758], ["O", "4a", 0.1455, 0.3772, 0.0721], ["O", "4a", 0.2688, 0.2813, 0.6321], ["O", "4a", 0.2768, 0.077, 0.0062], ["O", "4a", 0.3613, 0.4411, 0.4152], ["O", "4a", 0.4064, 0.0384, 0.3544], ["O", "4a", 0.4823, 0.1678, 0.6705]], "relaxed_in": "r²SCAN", "starting_structure": "a calculated one from the Alexandria database"}, "values": {"electronic_permittivity": 2.85, "refractive_index": 1.69, "principal_refractive_indices": [1.681, 1.689, 1.698], "birefringence": 0.017, "reflectance_below_the_gap": 0.066, "electronic_polarisability_Å3_per_formula_unit": 15.4, "electronic_permittivity_tensor": [[2.87, 0, -0.02], [0, 2.85, 0], [-0.02, 0, 2.83]], "born_charges_e": [{"site": "Al", "mean": 3.62, "tensor": [[3.66, -0.12, -0.82], [0.34, 3.66, 0], [0.91, -0.25, 3.54]]}, {"site": "As1", "mean": 3.73, "tensor": [[3.44, 0.77, 0.03], [-0.48, 3.72, -0.11], [0.05, 0.12, 4.02]]}, {"site": "As2", "mean": 3.75, "tensor": [[3.94, -0.23, 0.08], [0.38, 4.12, 0.24], [-0.25, -0.1, 3.2]]}, {"site": "As3", "mean": 3.75, "tensor": [[3.75, -0.17, 0.51], [-0.19, 3.75, -0.16], [-0.48, 0.52, 3.74]]}, {"site": "O1", "mean": -1.57, "tensor": [[-2.04, 0.25, 0.48], [0.24, -1.27, -0.23], [0.25, -0.21, -1.41]]}, {"site": "O2", "mean": -1.55, "tensor": [[-1.21, 0.18, 0.05], [-0.02, -1.67, 0.68], [-0.04, 0.7, -1.76]]}, {"site": "O3", "mean": -1.74, "tensor": [[-1.87, -1.02, 0.27], [-0.97, -2.29, 0.33], [0.44, 0.54, -1.06]]}, {"site": "O4", "mean": -1.62, "tensor": [[-1.54, -0.35, -0.25], [-0.44, -1.75, -0.59], [-0.44, -0.48, -1.55]]}, {"site": "O5", "mean": -1.79, "tensor": [[-1.98, 1.21, 0.21], [1.11, -2.38, -0.23], [0.43, -0.47, -1.02]]}, {"site": "O6", "mean": -1.83, "tensor": [[-1.27, 0.22, -0.62], [0.44, -1.35, 0.98], [-0.71, 0.79, -2.87]]}, {"site": "O7", "mean": -1.59, "tensor": [[-1.6, 0.41, -0.41], [0.57, -1.57, 0.55], [-0.5, 0.39, -1.59]]}, {"site": "O8", "mean": -1.55, "tensor": [[-1.14, -0.13, -0.05], [0.05, -1.68, -0.64], [0.03, -0.74, -1.82]]}, {"site": "O9", "mean": -1.6, "tensor": [[-2.12, -0.46, 0.5], [-0.32, -1.28, 0.24], [0.32, 0.13, -1.41]]}]}, "ground_state": {"method": "r²SCAN", "program": "dft", "energy_above_hull_meV_per_atom": 29, "magnetic_order": "none"}, "run_times": {"this_property": ["HSE06 single point (26 atoms, 12 k-points): 33 s on 16 vCPUs (Intel Xeon).", "HSE06 DFPT permittivity and Born charges with their ground state (26 atoms, 12 k-points, further k-points of its own for the field's response): 4.5 min on 16 vCPUs (Intel Xeon).", "Together these used 81 vCPU-minutes."]}}